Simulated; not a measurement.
{"subject": "A step of wet etching: the Ge–Ge bond of Ge(OGeH₃)₃–GeH₃, attacked in water by F⁻, with 3 further water molecules", "context": "The cluster is a free molecule that stands for one site of germanium under its native oxide, with no lattice to hold it. The etchant is met in ammonium fluoride and buffered HF. Clusters and etchants are crossed systematically, so this needn't be a workable etch, and one step's rate isn't a film's etch rate.", "cluster_smiles": "[GeH3][O][Ge:1]([O][GeH3])([O][GeH3])[GeH3:2]", "etchant_smiles": "[F-:3]", "numbered_atoms": "1 is the centre, 2 leaves it, and 3 or an atom like it attacks. Protons on N, O, S and halogens are free to move, so the names are of the starting forms.", "total_charge": -1, "method": {"search": "A learned potential (OrbMol-v2), with a correction for the solvent that we fitted to DFT, searched at random for the complexes, intermediates and saddles, with protons passing directly or by way of the other molecules. It kept only paths on which the named etchant breaks the named bond, though a water may bind the centre too, and which leave the cluster's other bonds whole. So an attack by another of the molecules, on another bond or on a capping group may be faster. Most of that search ran on a quicker network that we taught to copy the potential, which then refined the lowest. All structures are closed shells, so no path by way of radicals, or of the solid's own electrons and holes, was searched.", "structures_and_vibrations": "B3LYP-D4 in PySCF, in a C-PCM continuum of water with SMD's radii (but at least 2 Å for metals), then converged the lowest candidates, followed each saddle downhill to both its ends by relaxations in short steps, and gave the vibrations, by differences of its forces. Its basis is def2-SVP on H to F, and def2-TZVP on heavier atoms without the main groups' f functions, with diffuse functions on N, chalcogens and halogens. Every structure, vibration and energy here is from DFT or beyond. ", "energies": "Final energies are single points by PySCF, in the def2-TZVPD basis with density fitting, in SMD's continuum of water at 25 °C, with SMD18's radii for Br and I and at least 2 Å for each metal. Elements past Kr have def2's scalar-relativistic core potentials, and there is no other relativity, no spin–orbit coupling and no counterpoise correction. The second continuum is C-PCM, with 1.2 times the van der Waals radii (1.32 Å for H, and at least 2.4 Å for metals) and no surface tensions. The values in a vacuum are on the same structures. There most ions with two or more negative charges don't bind their last electrons, which only the basis holds in.", "charges_and_bond_orders": "Charges, Wiberg's bond orders (both in intrinsic atomic orbitals) and frontier levels are ωB97M-V's in SMD. Atoms are numbered by their lines in that point's own structure, and angles are in degrees.", "free_energies": "A free energy adds to each method's energy the zero-point and thermal terms of a rigid rotor and harmonic oscillator, with Grimme's free-rotor entropy for soft modes, at 1 mol/L. Each state is the lowest arrangement that was found for it, with no symmetry number or entropy of conformers, so values are for one bond. Changes of conformer and of hydrogen bonds, the moves of protons away from an intermediate's centre or within the reactants' and products' complexes, and a metal's uptake of water are all taken to be fast.", "barriers_and_rates": "The barrier is the largest rise in free energy along the path, from the separate reactants, their complex, or any intermediate that is reached before that rise's top. B3LYP-D4, with estimated thermal terms, judges which minima off the path are so reached. But where such a minimum seemed deep enough to raise the barrier, and its way in lay within about 30 kJ/mol of that top, ωB97M-V at 25 °C settles it for all methods. Every method's barrier is along the path that is lowest by ωB97M-V, which needn't be its own lowest. Rates are Eyring's, with no tunnelling or recrossing. The continuum is that of pure water at 25 °C at every temperature, which is a rough stand-in for a hot or concentrated bath, and its own entropy is counted in the energy. Bringing molecules together costs a gas's entropy here, so a barrier from the separate reactants probably grows too fast with temperature, by roughly 15 kJ/mol in 100 K, and these rates give no reliable activation energy."}, "known_errors": "These calculations missed their check against measurements, in every method. On 31 measured rates of molecules in water, ωB97M-V's barriers are 13 kJ/mol (17%) off on average, which is over a hundredfold in rate. It orders 49 of 53 clearly different pairs of molecules' rates rightly, but its differences are about as far off as the measured ones are large. Against 19 etch rates of Si, Ge and their compounds, each taken as one site's barrier, it's 27 kJ/mol (30%) off, and orders only 16 of 21 clear pairs rightly, so it doesn't predict selectivities. Its 22 activation energies are 30 kJ/mol (51%) too low on average. No molecule tested an oxidation, fluoride's attack on Si, or any bond of Si or Ge but Si–O, and nothing tested HfO₂, ZrO₂, a low-k film or any III–V compound but AlN. For bonds of Ge, ωB97M-V rightly makes SiGe slower than Si in TMAH, but with a barrier 40 kJ/mol (46%) too high. That of Ge in H₂O₂ is 57 (83%) too high, which wrongly makes it slower than Si there, though it really etches far faster. In our own tests, three new searches in place of the one, with an earlier and less thorough way of following them up, moved 102 barriers by 4 kJ/mol (6%) on average, 13 of them by over 10, and by at most 26. Converging and vibrating the structures again in a triple-zeta basis on every atom moved 21 smaller cases' barriers by 1.2 kJ/mol (1.4%) on average, and by at most 4. The forces leave out the grid's response. Adding it, on a finer grid, moved 34 structures' free energies by 0.3 kJ/mol on average (0.4% of a typical barrier), and by at most 3.", "separate_reactants": {"about": "The zero of every level is the cluster alone at 1 mol/L, and the etchant together with its waters at 1 mol/L, each in the continuum.", "cluster": {"centre": "Ge3", "centre's_charge": 1.32, "centre's_neighbours": [{"atoms": "Ge3–Ge4", "group": "GeH₃, which leaves", "length_ang": 2.429, "bond_order": 0.91, "charge": 0.29}, {"atoms": "Ge3–O2", "group": "O(Ge)", "length_ang": 1.794, "bond_order": 0.75, "charge": -0.95, "hydrogen_bonds_accepted": 0, "angle_from_the_leaving_atom": 113}, {"atoms": "Ge3–O5", "group": "O(Ge)", "length_ang": 1.794, "bond_order": 0.75, "charge": -0.95, "hydrogen_bonds_accepted": 0, "angle_from_the_leaving_atom": 113}, {"atoms": "Ge3–O7", "group": "O(Ge)", "length_ang": 1.794, "bond_order": 0.75, "charge": -0.95, "hydrogen_bonds_accepted": 0, "angle_from_the_leaving_atom": 113}], "highest_filled_eV": -9.832, "lowest_empty_eV": 0.887}, "etchant_with_its_waters": {"molecules": "F⁻ + 3 H₂O", "highest_filled_eV": -11.043, "imaginary_modes_counted_as_real_per_cm": ["44i"]}}, "mechanism": "associative: the centre takes a new group, and the bond breaks afterwards", "lowest_path_found": [{"point": "the reactants' complex", "molecules": "Ge₅H₁₂O₃ + F⁻ + 3 H₂O", "free_energy_at_25_C_kJ_per_mol": {"ωB97M-V": 32.4, "PBE0-D3(BJ)": 33.0, "r²SCAN-D4": 27.9, "LC-ωPBE-D3(BJ)": 36.0, "ωB97M-V in C-PCM": 38.9}, "energy_without_thermal_terms_by_ωB97M-V_kJ_per_mol": -43.8, "centre": "Ge3", "centre's_charge": 1.31, "centre's_neighbours": [{"atoms": "Ge3–Ge8", "group": "GeH₃, which leaves", "length_ang": 2.43, "bond_order": 0.9, "charge": 0.28}, {"atoms": "Ge3–O2", "group": "O(Ge)", "length_ang": 1.801, "bond_order": 0.73, "charge": -0.9, "hydrogen_bonds_accepted": 2, "angle_from_the_leaving_atom": 114}, {"atoms": "Ge3–O4", "group": "O(Ge)", "length_ang": 1.795, "bond_order": 0.75, "charge": -0.91, "hydrogen_bonds_accepted": 1, "angle_from_the_leaving_atom": 111}, {"atoms": "Ge3–O6", "group": "O(Ge)", "length_ang": 1.789, "bond_order": 0.76, "charge": -0.93, "hydrogen_bonds_accepted": 0, "angle_from_the_leaving_atom": 116}]}, {"point": "saddle 1", "what": "Between the two ends of its descents, Ge3–F9 forms.", "unstable_mode_per_cm": "46i", "that_mode_mostly_changes": ["Ge3–F9"], "free_energy_at_25_C_kJ_per_mol": {"ωB97M-V": 43.4, "PBE0-D3(BJ)": 50.0, "r²SCAN-D4": 41.2, "LC-ωPBE-D3(BJ)": 50.3, "ωB97M-V in C-PCM": 47.1}, "energy_without_thermal_terms_by_ωB97M-V_kJ_per_mol": -29.5, "centre": "Ge3", "centre's_charge": 1.3, "centre's_neighbours": [{"atoms": "Ge3–Ge8", "group": "GeH₃, which leaves", "length_ang": 2.421, "bond_order": 0.91, "charge": 0.29}, {"atoms": "Ge3–O2", "group": "O(Ge)", "length_ang": 1.791, "bond_order": 0.77, "charge": -0.94, "hydrogen_bonds_accepted": 0, "angle_from_the_leaving_atom": 121}, {"atoms": "Ge3–O4", "group": "O(Ge)", "length_ang": 1.809, "bond_order": 0.71, "charge": -0.9, "hydrogen_bonds_accepted": 1, "angle_from_the_leaving_atom": 118}, {"atoms": "Ge3–O6", "group": "O(Ge)", "length_ang": 1.84, "bond_order": 0.65, "charge": -0.96, "hydrogen_bonds_accepted": 0, "angle_from_the_leaving_atom": 106}, {"atoms": "Ge3–F9", "group": "F", "length_ang": 2.46, "bond_order": 0.15, "charge": -0.69, "hydrogen_bonds_accepted": 2, "angle_from_the_leaving_atom": 74}]}, {"point": "intermediate 1", "what": "an adduct", "molecules": "Ge₅H₁₂O₃F⁻ + 3 H₂O", "free_energy_at_25_C_kJ_per_mol": {"ωB97M-V": 34.7, "PBE0-D3(BJ)": 43.6, "r²SCAN-D4": 28.5, "LC-ωPBE-D3(BJ)": 44.4, "ωB97M-V in C-PCM": 26.9}, "energy_without_thermal_terms_by_ωB97M-V_kJ_per_mol": -43.0, "centre": "Ge3", "centre's_charge": 1.33, "centre's_neighbours": [{"atoms": "Ge3–Ge8", "group": "GeH₃, which leaves", "length_ang": 2.432, "bond_order": 0.89, "charge": 0.23}, {"atoms": "Ge3–O2", "group": "O(Ge)", "length_ang": 1.922, "bond_order": 0.53, "charge": -0.91, "hydrogen_bonds_accepted": 2, "angle_from_the_leaving_atom": 97}, {"atoms": "Ge3–O4", "group": "O(Ge)", "length_ang": 1.809, "bond_order": 0.73, "charge": -0.94, "hydrogen_bonds_accepted": 0, "angle_from_the_leaving_atom": 122}, {"atoms": "Ge3–O6", "group": "O(Ge)", "length_ang": 1.821, "bond_order": 0.69, "charge": -0.91, "hydrogen_bonds_accepted": 1, "angle_from_the_leaving_atom": 124}, {"atoms": "Ge3–F9", "group": "F", "length_ang": 1.987, "bond_order": 0.36, "charge": -0.66, "hydrogen_bonds_accepted": 0, "angle_from_the_leaving_atom": 86}]}, {"point": "held point 1", "what": "No lower saddle was found for this part, in which Ge3–Ge8 breaks. In its place this is the structure relaxed with Ge3–Ge8 held apart, from which DFT falls to the bonded side when it's let go.", "force_left_on_that_bond_eV_per_ang": 0.08, "free_energy_at_25_C_kJ_per_mol": {"ωB97M-V": 130.4, "PBE0-D3(BJ)": 140.4, "r²SCAN-D4": 133.0, "LC-ωPBE-D3(BJ)": 155.0, "ωB97M-V in C-PCM": 129.6}, "energy_without_thermal_terms_by_ωB97M-V_kJ_per_mol": 57.8, "centre": "Ge3", "centre's_charge": 1.78, "centre's_neighbours": [{"atoms": "Ge3–Ge8", "group": "GeH₃, which leaves", "length_ang": 3.997, "bond_order": 0.04, "charge": -0.41}, {"atoms": "Ge3–O2", "group": "O(Ge)", "length_ang": 1.751, "bond_order": 0.81, "charge": -0.91, "hydrogen_bonds_accepted": 1, "angle_from_the_leaving_atom": 75}, {"atoms": "Ge3–O4", "group": "O(Ge)", "length_ang": 1.761, "bond_order": 0.78, "charge": -0.9, "hydrogen_bonds_accepted": 2, "angle_from_the_leaving_atom": 74}, {"atoms": "Ge3–O6", "group": "O(Ge)", "length_ang": 1.74, "bond_order": 0.84, "charge": -0.92, "hydrogen_bonds_accepted": 0, "angle_from_the_leaving_atom": 83}, {"atoms": "Ge3–F9", "group": "F", "length_ang": 1.774, "bond_order": 0.6, "charge": -0.58, "hydrogen_bonds_accepted": 0, "angle_from_the_leaving_atom": 175}]}, {"point": "intermediate 2", "what": "an intermediate with the bond broken and a new group on the centre", "molecules": "Ge₄H₉O₃F + GeH₃⁻ + 3 H₂O", "free_energy_at_25_C_kJ_per_mol": {"ωB97M-V": 123.8, "PBE0-D3(BJ)": 131.1, "r²SCAN-D4": 126.0, "LC-ωPBE-D3(BJ)": 145.4, "ωB97M-V in C-PCM": 120.4}, "energy_without_thermal_terms_by_ωB97M-V_kJ_per_mol": 54.6, "centre": "Ge3", "centre's_charge": 1.79, "centre's_neighbours": [{"atoms": "Ge3–Ge8", "group": "GeH₃, which leaves", "length_ang": 4.22, "bond_order": 0, "charge": -0.39}, {"atoms": "Ge3–O2", "group": "O(Ge)", "length_ang": 1.742, "bond_order": 0.83, "charge": -0.93, "hydrogen_bonds_accepted": 0, "angle_from_the_leaving_atom": 93}, {"atoms": "Ge3–O4", "group": "O(Ge)", "length_ang": 1.753, "bond_order": 0.79, "charge": -0.91, "hydrogen_bonds_accepted": 1, "angle_from_the_leaving_atom": 65}, {"atoms": "Ge3–O6", "group": "O(Ge)", "length_ang": 1.749, "bond_order": 0.81, "charge": -0.91, "hydrogen_bonds_accepted": 1, "angle_from_the_leaving_atom": 73}, {"atoms": "Ge3–F9", "group": "F", "length_ang": 1.772, "bond_order": 0.6, "charge": -0.58, "hydrogen_bonds_accepted": 0, "angle_from_the_leaving_atom": 164}]}, {"point": "saddle 2", "what": "Between the two ends of its descents, Ge3–O10 forms.", "unstable_mode_per_cm": "28i", "that_mode_mostly_changes": ["Ge3–O10"], "free_energy_at_25_C_kJ_per_mol": {"ωB97M-V": 129.5, "PBE0-D3(BJ)": 138.5, "r²SCAN-D4": 129.5, "LC-ωPBE-D3(BJ)": 154.5, "ωB97M-V in C-PCM": 129.1}, "energy_without_thermal_terms_by_ωB97M-V_kJ_per_mol": 60.5, "centre": "Ge3", "centre's_charge": 1.79, "centre's_neighbours": [{"atoms": "Ge3–Ge8", "group": "GeH₃, which leaves", "length_ang": 5.397, "bond_order": 0, "charge": -0.41}, {"atoms": "Ge3–O2", "group": "O(Ge)", "length_ang": 1.741, "bond_order": 0.84, "charge": -0.93, "hydrogen_bonds_accepted": 0, "angle_from_the_leaving_atom": 88}, {"atoms": "Ge3–O4", "group": "O(Ge)", "length_ang": 1.743, "bond_order": 0.83, "charge": -0.93, "hydrogen_bonds_accepted": 0, "angle_from_the_leaving_atom": 100}, {"atoms": "Ge3–O6", "group": "O(Ge)", "length_ang": 1.755, "bond_order": 0.78, "charge": -0.91, "hydrogen_bonds_accepted": 1, "angle_from_the_leaving_atom": 41}, {"atoms": "Ge3–F9", "group": "F", "length_ang": 1.78, "bond_order": 0.59, "charge": -0.59, "hydrogen_bonds_accepted": 0, "angle_from_the_leaving_atom": 144}, {"atoms": "Ge3–O10", "group": "OH₂", "length_ang": 3.291, "bond_order": 0.03, "charge": -0.83, "hydrogen_bonds_accepted": 0, "angle_from_the_leaving_atom": 38}]}, {"point": "intermediate 3", "what": "an intermediate with the bond broken and a new group on the centre", "molecules": "Ge₄H₁₁O₄F + GeH₃⁻ + 2 H₂O", "free_energy_at_25_C_kJ_per_mol": {"ωB97M-V": 111.7, "PBE0-D3(BJ)": 121.1, "r²SCAN-D4": 100.1, "LC-ωPBE-D3(BJ)": 136.9, "ωB97M-V in C-PCM": 95.8}, "energy_without_thermal_terms_by_ωB97M-V_kJ_per_mol": 38.0, "centre": "Ge3", "centre's_charge": 1.73, "centre's_neighbours": [{"atoms": "Ge3–Ge8", "group": "GeH₃, which leaves", "length_ang": 4.353, "bond_order": 0, "charge": -0.38}, {"atoms": "Ge3–O2", "group": "O(Ge)", "length_ang": 1.777, "bond_order": 0.76, "charge": -0.94, "hydrogen_bonds_accepted": 0, "angle_from_the_leaving_atom": 75}, {"atoms": "Ge3–O4", "group": "O(Ge)", "length_ang": 1.776, "bond_order": 0.77, "charge": -0.94, "hydrogen_bonds_accepted": 0, "angle_from_the_leaving_atom": 130}, {"atoms": "Ge3–O6", "group": "O(Ge)", "length_ang": 1.789, "bond_order": 0.72, "charge": -0.91, "hydrogen_bonds_accepted": 1, "angle_from_the_leaving_atom": 61}, {"atoms": "Ge3–F9", "group": "F", "length_ang": 1.875, "bond_order": 0.45, "charge": -0.61, "hydrogen_bonds_accepted": 0, "angle_from_the_leaving_atom": 136}, {"atoms": "Ge3–O10", "group": "OH₂", "length_ang": 2.003, "bond_order": 0.41, "charge": -0.69, "hydrogen_bonds_accepted": 0, "angle_from_the_leaving_atom": 45}], "imaginary_modes_counted_as_real_per_cm": ["20i"]}, {"point": "saddle 3", "what": "Between the two ends of its descents, H26 moves from O10 to Ge8.", "unstable_mode_per_cm": "1242i", "that_mode_mostly_changes": ["O10–H26", "Ge8–H26"], "free_energy_at_25_C_kJ_per_mol": {"ωB97M-V": 119.7, "PBE0-D3(BJ)": 125.6, "r²SCAN-D4": 98.2, "LC-ωPBE-D3(BJ)": 137.3, "ωB97M-V in C-PCM": 104.9}, "energy_without_thermal_terms_by_ωB97M-V_kJ_per_mol": 56.8, "centre": "Ge3", "centre's_charge": 1.71, "centre's_neighbours": [{"atoms": "Ge3–Ge8", "group": "GeH₃, which leaves", "length_ang": 4.219, "bond_order": 0, "charge": -0.14}, {"atoms": "Ge3–O2", "group": "O(Ge)", "length_ang": 1.802, "bond_order": 0.7, "charge": -0.92, "hydrogen_bonds_accepted": 1, "angle_from_the_leaving_atom": 134}, {"atoms": "Ge3–O4", "group": "O(Ge)", "length_ang": 1.784, "bond_order": 0.76, "charge": -0.94, "hydrogen_bonds_accepted": 0, "angle_from_the_leaving_atom": 65}, {"atoms": "Ge3–O6", "group": "O(Ge)", "length_ang": 1.788, "bond_order": 0.74, "charge": -0.95, "hydrogen_bonds_accepted": 0, "angle_from_the_leaving_atom": 76}, {"atoms": "Ge3–F9", "group": "F", "length_ang": 1.903, "bond_order": 0.42, "charge": -0.62, "hydrogen_bonds_accepted": 0, "angle_from_the_leaving_atom": 136}, {"atoms": "Ge3–O10", "group": "OH₂", "length_ang": 1.929, "bond_order": 0.5, "charge": -0.77, "hydrogen_bonds_accepted": 0, "angle_from_the_leaving_atom": 43}], "other_changing_bonds": [{"atoms": "Ge8–H26", "length_ang": 1.862, "bond_order": 0.54}, {"atoms": "O10–H26", "length_ang": 1.236, "bond_order": 0.39}]}, {"point": "the products' complex", "molecules": "Ge₄H₁₀O₄F⁻ + GeH₄ + 2 H₂O", "free_energy_at_25_C_kJ_per_mol": {"ωB97M-V": 15.9, "PBE0-D3(BJ)": 37.8, "r²SCAN-D4": 12.1, "LC-ωPBE-D3(BJ)": 27.3, "ωB97M-V in C-PCM": 6.8}, "energy_without_thermal_terms_by_ωB97M-V_kJ_per_mol": -53.2, "centre": "Ge3", "centre's_charge": 1.71, "centre's_neighbours": [{"atoms": "Ge3–Ge8", "group": "GeH₄, which leaves", "length_ang": 4.395, "bond_order": 0, "charge": 0.39}, {"atoms": "Ge3–O2", "group": "O(Ge)", "length_ang": 1.856, "bond_order": 0.6, "charge": -0.94, "hydrogen_bonds_accepted": 1}, {"atoms": "Ge3–O4", "group": "O(Ge)", "length_ang": 1.804, "bond_order": 0.69, "charge": -0.92, "hydrogen_bonds_accepted": 1}, {"atoms": "Ge3–O6", "group": "O(Ge)", "length_ang": 1.797, "bond_order": 0.72, "charge": -0.94, "hydrogen_bonds_accepted": 0}, {"atoms": "Ge3–F9", "group": "F", "length_ang": 1.925, "bond_order": 0.41, "charge": -0.64, "hydrogen_bonds_accepted": 0}, {"atoms": "Ge3–O12", "group": "OH", "length_ang": 1.81, "bond_order": 0.71, "charge": -0.89, "hydrogen_bonds_accepted": 0}], "imaginary_modes_counted_as_real_per_cm": ["56i"]}], "barrier": {"at_25_C_kJ_per_mol": {"ωB97M-V": 130.4, "PBE0-D3(BJ)": 140.4, "r²SCAN-D4": 133.0, "LC-ωPBE-D3(BJ)": 155.0, "ωB97M-V in C-PCM": 129.6}, "range_over_the_methods_kJ_per_mol": 25.4, "that_range_as_percent_of_ωB97M-V's_barrier": 19, "by_ωB97M-V_it_runs": "from the separate reactants to held point 1", "its_parts_by_ωB97M-V_kJ_per_mol": {"energy_in_a_vacuum": -7.8, "the_continuum": 65.6, "zero_point_energy": 8.6, "thermal_enthalpy": -3.4, "minus_T_times_entropy": 67.4}, "the_same_rise_by_the_structures'_B3LYP-D4_kJ_per_mol": 155.8}, "rates": [{"celsius": 25, "barrier_by_ωB97M-V_kJ_per_mol": 130.4, "log10_of_the_rate_per_second_with_1_mol_per_L_of_etchant": {"ωB97M-V": -10.0, "PBE0-D3(BJ)": -11.8, "r²SCAN-D4": -10.5, "LC-ωPBE-D3(BJ)": -14.4, "ωB97M-V in C-PCM": -9.9}, "log10_of_the_dilute_rate_constant_from_the_separate_reactants_by_ωB97M-V_L_per_mol_s": -10.0}, {"celsius": 80, "barrier_by_ωB97M-V_kJ_per_mol": 142.0, "log10_of_the_rate_per_second_with_1_mol_per_L_of_etchant": {"ωB97M-V": -8.1, "PBE0-D3(BJ)": -9.6, "r²SCAN-D4": -8.5, "LC-ωPBE-D3(BJ)": -11.8, "ωB97M-V in C-PCM": -8.0}}], "net_reaction": {"about": "That bond's reaction with the neutral reagent, between separate molecules in the continuum with no explicit water, each at 1 mol/L but for water, which is pure. Against eight measured equilibria, ωB97M-V's net reactions are 28 kJ/mol (109%) too favourable for the four in which HF replaces a borate's OH, and 6 (47%) off on average for the rest. Against the NBS tables (Wagman et al., J. Phys. Chem. Ref. Data 11, Suppl. 2, 1982), ωB97M-V in SMD hydrates a lone HF 14 kJ/mol (43%) too weakly, and a water 4 kJ/mol (16%) too strongly, which by itself makes the side with HF too high.", "smiles": "F + [GeH3][O][Ge]([GeH3])([O][GeH3])[O][GeH3] >> [F][Ge]([O][GeH3])([O][GeH3])[O][GeH3] + [GeH4]", "free_energy_at_25_C_kJ_per_mol": {"ωB97M-V": -38.7, "PBE0-D3(BJ)": -27.2, "r²SCAN-D4": -41.0, "LC-ωPBE-D3(BJ)": -35.8, "ωB97M-V in C-PCM": -38.7}, "energy_without_thermal_terms_by_ωB97M-V_kJ_per_mol": -24.6}, "other_saddles_or_held_points": {"about": "These are the structures' own B3LYP-D4 energies, with no thermal terms, above the reactants' complex. None is on the paths above.", "list": [{"between": ["intermediate 1", "an adduct"], "is_a_saddle": true, "energy_kJ_per_mol": 109.0, "changing_bonds_ang": ["Ge–O 2.05", "O–H 1.27", "O–H 1.31", "O–H 1.13", "O–H 1.15"]}, {"between": ["the products' complex", "an intermediate with the bond broken and a new group on the centre"], "is_a_saddle": true, "energy_kJ_per_mol": 140.3, "changing_bonds_ang": ["O–H 1.52", "Ge–H 1.91", "O–H 1.03", "O–H 1.20"]}, {"between": ["an intermediate with the bond broken and a new group on the centre", "an adduct"], "is_a_saddle": true, "energy_kJ_per_mol": 143.4, "changing_bonds_ang": ["Ge–Ge 3.41"]}]}, "starts_in_the_search": 7563, "doubts": ["Some of these results are doubtful; see the notes after them."], "series": ["Ge–GeH₃, with GeH₃ or OGeH₃ on the centre, in which what changes is the number of OGeH₃ groups on the centre", "Ge(OGeH₃)₃–GeH₃ with each etchant"], "structures_ang": {"the separate cluster": ["Ge -2.378 0.585 1.246", "O -1.010 -0.612 1.182", "Ge 0.105 -0.882 -0.197", "Ge 0.377 -3.234 -0.734", "O -0.560 0.072 -1.564", "Ge 0.073 1.659 -2.187", "O 1.650 -0.089 0.253", "Ge 1.926 1.007 1.677", "H -1.834 1.977 0.885", "H -3.463 0.126 0.258", "H -2.857 0.512 2.704", "H -0.980 -3.777 -1.207", "H 1.428 -3.355 -1.848", "H 0.842 -3.966 0.534", "H 0.149 2.653 -1.018", "H 1.456 1.411 -2.813", "H -0.968 2.078 -3.236", "H 0.876 2.129 1.649", "H 1.820 0.163 2.959", "H 3.349 1.541 1.456"], "the reactants' complex": ["Ge -1.216 2.075 -1.917", "O -0.381 1.276 -0.502", "Ge -0.765 -0.345 0.184", "O 0.761 -1.282 0.074", "Ge 1.549 -1.851 -1.471", "O -1.888 -1.012 -1.040", "Ge -2.534 -2.707 -1.154", "Ge -1.595 -0.281 2.467", "F 2.866 1.934 1.790", "O 2.544 -0.643 2.147", "O 2.449 1.664 -0.795", "O 0.403 2.854 1.729", "H -0.622 3.490 -1.922", "H -2.727 2.073 -1.639", "H -0.855 1.283 -3.182", "H 1.218 -0.842 -2.581", "H 3.046 -1.905 -1.142", "H 0.967 -3.242 -1.775", "H -2.056 -3.250 -2.509", "H -1.968 -3.513 0.026", "H -4.065 -2.581 -1.090", "H -0.410 -0.114 3.426", "H -2.568 0.902 2.572", "H -2.325 -1.609 2.721", "H 2.677 0.336 2.032", "H 1.929 -0.890 1.424", "H 2.672 1.779 0.166", "H 1.489 1.479 -0.778", "H 1.340 2.530 1.802", "H 0.063 2.389 0.938"], "saddle 1": ["Ge -0.383 -0.336 3.519", "O 0.266 0.582 2.095", "Ge 0.637 -0.131 0.495", "O -0.798 0.024 -0.595", "Ge -2.547 -0.138 -0.130", "O 0.476 -1.900 0.974", "Ge 0.329 -3.255 -0.209", "Ge 2.837 0.090 -0.491", "F 0.911 2.247 -0.075", "O -0.228 -0.062 -3.228", "O 0.514 2.650 -2.635", "O -1.144 3.486 0.886", "H 0.689 -1.317 4.024", "H -1.677 -1.061 3.114", "H -0.658 0.772 4.550", "H -2.864 0.931 0.929", "H -3.298 0.109 -1.446", "H -2.781 -1.554 0.419", "H -1.166 -3.556 -0.422", "H 1.055 -4.452 0.428", "H 0.996 -2.828 -1.531", "H 2.727 0.594 -1.936", "H 3.672 1.058 0.361", "H 3.511 -1.299 -0.484", "H 0.570 -0.604 -3.317", "H -0.447 -0.097 -2.261", "H 0.285 1.757 -2.965", "H 0.672 2.507 -1.664", "H -0.355 2.988 0.526", "H -1.798 2.796 1.069"], "intermediate 1": ["Ge 2.459 0.704 0.993", "O 1.129 -0.486 0.683", "Ge -0.585 0.048 -0.004", "O -0.989 0.892 1.544", "Ge -2.581 1.643 1.953", "O 0.236 1.129 -1.218", "Ge -0.564 2.478 -2.128", "Ge -1.413 -2.182 -0.514", "F -2.316 0.693 -0.738", "O 1.743 -0.511 -2.880", "O 2.271 -2.405 -0.831", "O 0.626 -2.039 2.844", "H 3.263 0.125 2.173", "H 1.860 2.073 1.353", "H 3.336 0.793 -0.269", "H -2.824 2.898 1.099", "H -3.713 0.612 1.804", "H -2.402 2.032 3.436", "H -1.489 1.910 -3.217", "H 0.635 3.206 -2.768", "H -1.304 3.403 -1.150", "H -1.620 -2.301 -2.036", "H -0.468 -3.306 -0.050", "H -2.778 -2.365 0.180", "H 1.220 0.104 -2.315", "H 1.971 -1.242 -2.266", "H 1.817 -1.753 -0.230", "H 1.671 -3.164 -0.863", "H -0.010 -1.523 3.360", "H 0.819 -1.467 2.055"], "held point 1": ["Ge -1.935 1.906 -1.506", "O -0.269 1.784 -0.732", "Ge 1.011 0.610 -0.951", "O 1.423 -0.180 0.568", "Ge 2.206 -1.826 0.861", "O 0.934 -0.371 -2.387", "Ge 0.272 -2.010 -2.861", "Ge -2.186 -1.557 0.078", "F 2.419 1.639 -1.276", "O -0.449 0.249 2.657", "O -0.202 2.916 1.846", "O 2.494 2.020 2.159", "H -2.005 0.895 -2.653", "H -2.940 1.636 -0.382", "H -1.973 3.364 -1.991", "H 3.032 -2.155 -0.388", "H 1.048 -2.802 1.096", "H 3.056 -1.578 2.111", "H 0.493 -2.986 -1.703", "H -1.202 -1.822 -3.234", "H 1.147 -2.339 -4.083", "H -2.644 -1.066 1.552", "H -2.257 -3.115 0.480", "H -3.692 -1.525 -0.488", "H -1.265 -0.176 2.328", "H 0.200 0.079 1.941", "H -0.437 2.062 2.274", "H -0.222 2.677 0.895", "H 1.629 2.481 2.110", "H 2.313 1.190 1.678"], "intermediate 2": ["Ge 3.379 0.370 1.198", "O 1.780 0.631 2.051", "Ge 0.101 0.666 1.587", "O -0.317 1.625 0.181", "Ge 0.642 2.893 -0.745", "O -0.738 -0.869 1.584", "Ge -0.124 -2.600 1.546", "Ge 0.890 -1.196 -2.117", "F -0.666 1.521 2.936", "O -2.891 1.247 -0.829", "O -2.381 -0.612 -2.833", "O -3.510 -0.448 1.310", "H 4.372 0.976 2.202", "H 3.342 1.128 -0.132", "H 3.562 -1.143 1.028", "H -0.447 3.856 -1.233", "H 1.619 3.533 0.249", "H 1.345 2.149 -1.885", "H 1.383 -2.569 1.820", "H -0.923 -3.280 2.666", "H -0.482 -3.133 0.155", "H 1.298 -0.825 -0.616", "H 2.184 -0.502 -2.763", "H 1.558 -2.654 -2.056", "H -1.989 1.418 -0.478", "H -2.743 0.600 -1.558", "H -2.833 -1.448 -2.637", "H -1.415 -0.812 -2.675", "H -3.416 0.165 0.545", "H -2.580 -0.686 1.502"], "saddle 2": ["Ge 3.124 0.238 1.547", "O 2.013 1.673 1.283", "Ge 0.313 1.772 0.920", "O 0.006 2.522 -0.622", "Ge -1.551 3.225 -1.287", "O -0.617 0.301 1.149", "Ge -0.813 -0.706 2.678", "Ge 0.487 -3.414 -0.563", "F -0.313 2.908 2.139", "O 1.580 -0.218 -1.374", "O -2.092 -0.739 -0.933", "O -0.633 0.031 -3.127", "H 4.132 0.284 0.392", "H 3.777 0.534 2.906", "H 2.276 -1.037 1.560", "H -2.707 2.360 -0.768", "H -1.622 4.673 -0.782", "H -1.360 3.133 -2.805", "H -0.598 -2.148 2.212", "H -2.244 -0.430 3.157", "H 0.253 -0.216 3.666", "H 0.488 -4.321 0.761", "H -1.124 -3.312 -0.597", "H 0.513 -4.678 -1.556", "H 0.868 -0.040 -2.026", "H 1.383 -1.137 -1.074", "H -1.816 -1.673 -0.871", "H -1.591 -0.306 -0.203", "H -0.893 0.923 -3.401", "H -1.240 -0.199 -2.379"], "intermediate 3": ["Ge 3.036 1.001 1.975", "O 2.153 0.495 0.467", "Ge 0.451 0.837 0.089", "O -0.039 2.198 -0.941", "Ge -0.621 3.817 -0.349", "O -0.793 -0.351 0.583", "Ge -1.453 -0.524 2.278", "Ge 1.026 -3.360 -0.911", "F 0.218 1.829 1.664", "O 0.760 -0.177 -1.610", "O -2.284 -1.805 -1.173", "O -1.352 -0.264 -3.201", "H 4.435 0.400 1.760", "H 3.085 2.536 2.038", "H 2.339 0.387 3.199", "H -1.873 3.614 0.519", "H 0.516 4.511 0.416", "H -0.953 4.552 -1.659", "H -2.261 -1.827 2.184", "H -2.351 0.683 2.584", "H -0.271 -0.647 3.250", "H 1.131 -3.751 0.635", "H -0.429 -4.016 -1.105", "H 1.818 -4.644 -1.440", "H -0.019 -0.146 -2.247", "H 0.943 -1.167 -1.442", "H -1.786 -2.638 -1.256", "H -1.745 -1.278 -0.530", "H -1.844 0.571 -3.224", "H -1.837 -0.837 -2.551"], "saddle 3": ["Ge 1.018 3.197 -0.940", "O 0.345 1.516 -1.177", "Ge 0.472 0.192 0.039", "O 2.039 -0.586 0.388", "Ge 3.174 -0.138 1.732", "O -1.033 -0.303 0.867", "Ge -1.962 0.729 2.036", "Ge 0.487 -4.018 -0.228", "F 0.810 1.489 1.390", "O 0.197 -1.138 -1.330", "O -2.314 1.730 -1.816", "O -2.334 -0.951 -2.379", "H 0.957 3.785 -2.360", "H 0.106 3.972 0.023", "H 2.463 3.086 -0.434", "H 2.449 -0.257 3.082", "H 4.282 -1.200 1.601", "H 3.731 1.274 1.489", "H -3.316 0.003 2.139", "H -2.128 2.138 1.441", "H -1.240 0.752 3.393", "H 0.377 -4.180 1.338", "H -0.520 -5.148 -0.675", "H 1.850 -4.779 -0.468", "H -0.718 -1.093 -1.714", "H 0.302 -2.295 -0.908", "H -2.742 1.932 -0.970", "H -1.349 1.697 -1.600", "H -2.943 -1.417 -1.786", "H -2.460 0.009 -2.172"], "the products' complex": ["Ge 3.106 0.950 0.353", "O 1.700 0.472 -0.672", "Ge -0.048 0.983 -0.316", "O -0.278 -0.276 0.955", "Ge -1.735 -0.465 2.023", "O 0.452 2.619 0.234", "Ge -0.631 3.918 0.880", "Ge -1.926 -2.754 -1.665", "F -1.887 1.497 -0.072", "O 2.035 -1.983 -1.678", "O 1.485 -2.382 1.111", "O -0.477 0.636 -2.041", "H 4.177 -0.121 0.078", "H 3.597 2.341 -0.090", "H 2.687 0.954 1.834", "H -1.307 -1.607 2.965", "H -2.957 -0.873 1.190", "H -1.963 0.838 2.804", "H 0.364 5.029 1.269", "H -1.390 3.406 2.114", "H -1.583 4.404 -0.227", "H -1.264 -2.983 -0.299", "H -2.798 -1.490 -1.619", "H -2.807 -3.969 -2.016", "H 0.862 -1.617 1.108", "H 1.759 -2.431 0.172", "H 1.888 -1.045 -1.368", "H 1.212 -2.224 -2.129", "H -0.842 -2.595 -2.746", "H -1.430 0.770 -2.152"]}, "notes_on_the_results": {"doubts": ["For saddle 2: the surface is so flat that the vibrations don't confirm it as a saddle.", "The highest point of the climb is held point 1, and no saddle, so the barrier is only a rough one."]}, "run_times": ["search by a learned potential (OrbMol-v2) plus a model of solvation (30 atoms): 981 s on 32 vCPUs (AMD EPYC).", "convergence of saddles, with the descents to their ends, by B3LYP-D4 in C-PCM water, in PySCF, 8 runs (30 atoms): 1,406 to 3,614 s each on 16 vCPUs (AMD EPYC, Intel Xeon).", "relaxation of the lowest candidates by B3LYP-D4 in C-PCM water, in PySCF, 5 runs (30 atoms): 840 to 1,360 s each on 16 vCPUs (AMD EPYC).", "vibrations by B3LYP-D4 in C-PCM water, in PySCF, 9 runs (30 atoms): 1,150 to 2,140 s each on 32 vCPUs (AMD EPYC, Intel Xeon).", "def2-TZVPD single points in PySCF, in four functionals in SMD water, and in ωB97M-V also in C-PCM and a vacuum, 13 runs (30 atoms): 1,014 to 1,757 s each on 8 vCPUs (AMD EPYC, Intel Xeon).", "search by a learned potential (OrbMol-v2) plus a model of solvation, 3 runs (10 to 20 atoms): 170 to 257 s each on 16 vCPUs (AMD EPYC, Intel Xeon).", "relaxation of the lowest candidates by B3LYP-D4 in C-PCM water, in PySCF, 2 runs (17 to 20 atoms): 281 to 415 s each on 8 vCPUs (AMD EPYC, Intel Xeon).", "vibrations by B3LYP-D4 in C-PCM water, in PySCF, 2 runs (17 to 20 atoms): 476 to 810 s each on 16 vCPUs (Intel Xeon).", "relaxation of the lowest candidates by B3LYP-D4 in C-PCM water, in PySCF, 3 runs (2 to 10 atoms): 12 to 149 s each on 4 vCPUs (AMD EPYC, Intel Xeon).", "vibrations by B3LYP-D4 in C-PCM water, in PySCF, 3 runs (2 to 10 atoms): 7 to 75 s each on 4 vCPUs (AMD EPYC, Intel Xeon).", "search by a learned potential (OrbMol-v2) plus a model of solvation, 2 runs (2 to 5 atoms): 11 to 15 s each on 4 vCPUs (AMD EPYC).", "def2-TZVPD single points in PySCF, in four functionals in SMD water, and in ωB97M-V also in C-PCM and a vacuum, 5 runs (2 to 20 atoms): 11 to 673 s each on 4 vCPUs (AMD EPYC, Intel Xeon)."]}